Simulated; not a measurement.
{"formula": "Pb3O2(SO4)", "space_group": "P2_1/m", "property": "orbital make-up of the electronic states", "method": {"name": "r²SCAN+rVV10, with Löwdin's projections of the states", "program": "our DFT code", "known_error": "In our tests on 61 crystals, our DFT code and VASP agreed within 0.05 eV on a centre and 1 point on a share nine times in ten, but another choice of orbitals often changes a share by 10 to 60% of itself, and typically moves a centre by 0.1 eV, or by 0.3 for an early metal's d and 0.7 for a metal's p."}, "notes": ["Our DFT code projects the states on free atoms' orbitals, made orthogonal by Löwdin's method, and our own script averages over energy, so counts and shares are approximate.", "A shell's centre is the mean energy of the middle 80% of its filled states, over all its element's atoms, and its marks are the means around their 10% and 90% points. Its count includes its share of the bonds, so a formally empty shell has one too.", "What a shell has below the lowest energy that is counted, as in the 2s bands of N, O and F, is left out, so its count can be short.", "Energies are from the valence-band top, and states are counted down to −12 eV, or −17 for Pb 6s. A shell may have gaps between its marks, so its centre is a mean and needn't be a level. Weight in a distant band can pull a mark far out, and the centre too.", "The shares of the highest filled and the lowest empty state are means over any states that are degenerate with them. Those within 0.3 eV can differ, since a flatter band nearby can outweigh that state.", "The rest of the states lies in shells that aren't named, such as most elements' outer s, or in no orbital, as between the atoms.", "These states are calculated without spin–orbit coupling, which would split Pb 6p.", "The remaining notes are on the crystal's structure and ground state.", "The gap in r²SCAN+rVV10 is typically 20 to 30% too narrow, by our tests.", "With spin–orbit coupling a gap in r²SCAN+rVV10 is usually too narrow, so it needn't be nearer the real one than the gap without."], "structure": {"cell": {"a": 7.12, "b": 5.747, "c": 7.996, "beta": 101.55}, "sites": [["Pb", "2e", 0.0829, 0.25, 0.373], ["Pb", "2e", 0.225, 0.25, 0.8473], ["Pb", "2e", 0.6035, 0.25, 0.4166], ["S", "2e", 0.6993, 0.25, 0.859], ["O", "2e", 0.8216, 0.25, 0.726], ["O", "2e", 0.8241, 0.25, 0.0294], ["O", "4f", 0.1762, 0.0011, 0.6198], ["O", "4f", 0.4267, 0.5412, 0.1653]], "relaxed_in": "r²SCAN+rVV10", "starting_structure": "a measured one from the Crystallography Open Database"}, "values": {"filled_shells": {"Pb 6s": {"electrons_per_atom": 1.8, "centre_eV": -5.6, "lower_mark_eV": -7.9, "upper_mark_eV": -0.8}, "Pb 6p": {"electrons_per_atom": 1.0, "centre_eV": -2.89, "lower_mark_eV": -6.8, "upper_mark_eV": -0.7}, "S 3p": {"electrons_per_atom": 1.2, "centre_eV": -7.04, "lower_mark_eV": -7.7, "upper_mark_eV": -5.1}, "O 2p": {"electrons_per_atom": 4.9, "centre_eV": -3.28, "lower_mark_eV": -7.3, "upper_mark_eV": -1.0}}, "shares_within_0.3_eV_of_the_valence_band_top_percent": {"O 2p": 61, "Pb 6s": 24, "Pb 6p": 13, "the rest": 2}, "shares_within_0.3_eV_of_the_conduction_band_bottom_percent": {"Pb 6p": 73, "O 2p": 10, "Pb 6s": 3, "S 3p": 1, "the rest": 14}, "shares_of_the_highest_filled_state_percent": {"O 2p": 60, "Pb 6s": 26, "Pb 6p": 11, "the rest": 2}, "shares_of_the_lowest_empty_state_percent": {"Pb 6p": 76, "O 2p": 8, "Pb 6s": 1, "S 3p": 1, "the rest": 15}}, "ground_state": {"method": "r²SCAN+rVV10", "program": "our DFT code", "energy_above_hull_meV_per_atom": 4, "magnetic_order": "none"}, "run_times": {"this_property": ["Our DFT code, r²SCAN+rVV10 single point with density of states (20 atoms, 80 k-points, 560-point k-mesh for the density of states): 47 s on 16 vCPUs (AMD EPYC)."]}}